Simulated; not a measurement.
{"series": "Loss of X from ZrX3 as a radical, in the gas", "what_changes": "the ligand X", "about": "These values are gathered from the members' own records, and the series may have further members that aren't given here. A pair of members is compared in the methods that have both. The methods disagree on it if two put it in opposite orders, each by more than any stated margin, and it's otherwise too close to tell if one is within that margin. Signs are counted likewise. A percentage is null where the mean size is within the margin. Agreement between methods doesn't show that they're right.", "quantities": [{"quantity": "the reaction's enthalpy at 298 K, in kJ/mol", "methods_and_checks": ["Single points, in Gaussian bases, on PBE0-D3(BJ) structures, with shared vibrational and spin–orbit terms. CCSD(T) is in a triple-zeta basis, with MP2's correction to quadruple zeta. A member may never have been made. The check that follows covers only the members that are marked as within it. On 30 measured transition metals' bond enthalpies (nearly all to F, Cl or methyl, and none of them to Zr or Hf), ωB97M-V is off by a mean of 18 kJ/mol (4.8%), and passes the marks that were set beforehand."], "members": [{"member": "ZrH3 (X = H)", "note": "In ωB97M-V the broken-symmetry singlet (a mixture of spins, with ⟨S²⟩ = 0.84 in ωB97M-V) of ZrH2 is only 9 kJ/mol higher, which is too little to be sure of its spin.", "ωB97M-V": 307.3, "PBE0-D3(BJ)": 290.1, "r²SCAN-D4": 292.4, "ωB97M(2)": 305.0, "CCSD(T)": 311.1}, {"member": "ZrMe3 (X = Me)", "note": "In ωB97M-V, ZrMe2 is a mixture of spins (⟨S²⟩ is 0.66, against 0.00 for a pure singlet), and its energy isn't corrected for that. The methods disagree on the spin of ZrMe2: the triplet is lower in PBE0-D3(BJ) and r²SCAN-D4 and ωB97M(2). Every value is for the singlet.", "ωB97M-V": 313.3, "PBE0-D3(BJ)": 310.2, "r²SCAN-D4": 298.4, "ωB97M(2)": 318.1, "CCSD(T)": 309.7}, {"member": "ZrEt3 (X = Et)", "note": "In ωB97M-V the broken-symmetry singlet (a mixture of spins, with ⟨S²⟩ = 0.74 in ωB97M-V) of ZrEt2 is only 1 kJ/mol higher, which is too little to be sure of its spin.", "ωB97M-V": 271.7, "PBE0-D3(BJ)": 257.5, "r²SCAN-D4": 241.9, "ωB97M(2)": 272.0, "CCSD(T)": 273.5}, {"member": "ZrF3 (X = F)", "note": "In ωB97M-V the broken-symmetry singlet (a mixture of spins, with ⟨S²⟩ = 0.79 in ωB97M-V) of ZrF2 is only 8 kJ/mol higher, which is too little to be sure of its spin.", "ωB97M-V": 673.9, "PBE0-D3(BJ)": 657.8, "r²SCAN-D4": 670.2, "ωB97M(2)": 671.5, "CCSD(T)": 673.7}, {"member": "ZrCl3 (X = Cl)", "note": "In ωB97M-V the broken-symmetry singlet (a mixture of spins, with ⟨S²⟩ = 0.86 in ωB97M-V) of ZrCl2 is only 9 kJ/mol higher, which is too little to be sure of its spin.", "ωB97M-V": 513.1, "PBE0-D3(BJ)": 507.2, "r²SCAN-D4": 513.8, "ωB97M(2)": 511.5, "CCSD(T)": 510.2}, {"member": "ZrBr3 (X = Br)", "note": "In ωB97M-V the broken-symmetry singlet (a mixture of spins, with ⟨S²⟩ = 0.87 in ωB97M-V) of ZrBr2 is only 9 kJ/mol higher, which is too little to be sure of its spin.", "ωB97M-V": 433.0, "PBE0-D3(BJ)": 438.6, "r²SCAN-D4": 445.7, "ωB97M(2)": 443.4, "CCSD(T)": 445.3}, {"member": "ZrI3 (X = I)", "note": "In ωB97M-V the broken-symmetry singlet (a mixture of spins, with ⟨S²⟩ = 0.89 in ωB97M-V) of ZrI2 is only 8 kJ/mol higher, which is too little to be sure of its spin.", "ωB97M-V": 344.5, "PBE0-D3(BJ)": 356.2, "r²SCAN-D4": 358.3, "ωB97M(2)": 361.0, "CCSD(T)": 363.6}, {"member": "Zr(NMe2)3 (X = NMe2, dimethylamido)", "note": "In ωB97M-V, Zr(NMe2)2 is a mixture of spins (⟨S²⟩ is 0.50, against 0.00 for a pure singlet), and its energy isn't corrected for that. The methods disagree on the spin of Zr(NMe2)2: the triplet is lower in r²SCAN-D4. Every value is for the singlet.", "ωB97M-V": 373.7, "PBE0-D3(BJ)": 370.0, "r²SCAN-D4": 360.2, "ωB97M(2)": 385.2, "CCSD(T)": 377.3}, {"member": "Zr(OH)3 (X = OH, hydroxo)", "note": "In ωB97M-V, Zr(OH)2 is a mixture of spins (⟨S²⟩ is 0.60, against 0.00 for a pure singlet), and its energy isn't corrected for that. The methods disagree on the spin of Zr(OH)2: the triplet is lower in PBE0-D3(BJ) and r²SCAN-D4 and ωB97M(2). Every value is for the singlet.", "ωB97M-V": 551.5, "PBE0-D3(BJ)": 544.6, "r²SCAN-D4": 547.5, "ωB97M(2)": 559.0, "CCSD(T)": 551.3}], "agreement": {"margin": 4.0, "all methods": {"on_each_member's_sign": {"agree": 9, "disagree": 0}, "on_each_pair's_order": {"agree": 34, "disagree": 0, "too_close_to_tell": 2}}, "PBE0-D3(BJ) against ωB97M-V": {"on_each_member's_sign": {"agree": 9, "disagree": 0}, "on_each_pair's_order": {"agree": 36, "disagree": 0}, "mean_difference": -5.53, "mean_absolute_difference_as_percent_of_the_mean_size": 2.2, "mean_absolute_difference_in_changes_between_members_as_percent_of_their_mean_size": 7.3}, "r²SCAN-D4 against ωB97M-V": {"on_each_member's_sign": {"agree": 9, "disagree": 0}, "on_each_pair's_order": {"agree": 35, "disagree": 0, "too_close_to_tell": 1}, "mean_difference": -5.96, "mean_absolute_difference_as_percent_of_the_mean_size": 2.9, "mean_absolute_difference_in_changes_between_members_as_percent_of_their_mean_size": 10.5}, "ωB97M(2) against ωB97M-V": {"on_each_member's_sign": {"agree": 9, "disagree": 0}, "on_each_pair's_order": {"agree": 36, "disagree": 0}, "mean_difference": 4.97, "mean_absolute_difference_as_percent_of_the_mean_size": 1.5, "mean_absolute_difference_in_changes_between_members_as_percent_of_their_mean_size": 5.2}, "CCSD(T) against ωB97M-V": {"on_each_member's_sign": {"agree": 9, "disagree": 0}, "on_each_pair's_order": {"agree": 35, "disagree": 0, "too_close_to_tell": 1}, "mean_difference": 3.74, "mean_absolute_difference_as_percent_of_the_mean_size": 1.3, "mean_absolute_difference_in_changes_between_members_as_percent_of_their_mean_size": 5.2}}}, {"quantity": "the length of the bond that breaks, in Å", "methods_and_checks": ["Relaxed in PBE0-D3(BJ), in the DFT code. On 33 measured gas-phase bond lengths, PBE0-D3(BJ) is off by a mean of 0.009 Å (0.5%), and passes the marks that were set beforehand."], "members": [{"member": "ZrH3 (X = H)", "PBE0-D3(BJ)": 1.856}, {"member": "ZrMe3 (X = Me)", "PBE0-D3(BJ)": 2.205}, {"member": "ZrEt3 (X = Et)", "PBE0-D3(BJ)": 2.204}, {"member": "ZrF3 (X = F)", "PBE0-D3(BJ)": 1.9}, {"member": "ZrCl3 (X = Cl)", "PBE0-D3(BJ)": 2.327}, {"member": "ZrBr3 (X = Br)", "PBE0-D3(BJ)": 2.473}, {"member": "ZrI3 (X = I)", "PBE0-D3(BJ)": 2.686}, {"member": "Zr(NMe2)3 (X = NMe2, dimethylamido)", "PBE0-D3(BJ)": 2.038}, {"member": "Zr(OH)3 (X = OH, hydroxo)", "PBE0-D3(BJ)": 1.923}]}]}